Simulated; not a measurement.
{"formula": "Nd2O2Se", "space_group": "P-3m1", "property": "vacancy", "of": {"defect": "O vacancy", "charge": 0}, "method": {"name": "r²SCAN supercell, relaxed in a fixed cell", "program": "our DFT code", "known_error": "In 25 pure metals the vacancy's energy was 0.3 eV from the measured one on average and up to 1.1 eV off, and O's in twelve oxides 0.8 eV and up to 1.9; no alloy or metallic compound was checked, and of magnetic compounds only two oxides, whose O vacancies were 0.3 and 0.9 eV too high."}, "notes": ["It is in a supercell of 60 atoms that repeats every 10.7 Å.", "The 4f electrons of Nd are held in the core, so a vacancy's electrons or holes can't change their number here. If they do in the real crystal, the vacancy takes less energy.", "In the compound the chemical potential of O is at most its element's, and wherever it is lower, the vacancy costs less by as much.", "Only the neutral defect was calculated, though in a crystal with a gap a charged one may cost less.", "The remaining notes are on the crystal's structure and ground state.", "Nd is calculated as trivalent, with its 4f electrons held in the core, so their moment and levels are left out. Its PAW file is pslibrary's, regenerated with an added f projector that was set by agreement with VASP.", "The gap in r²SCAN is usually too narrow, but the 4f levels that are left out, above all Pr's and Tb's, can really lie inside a wide gap, and make the real one narrower still."], "caution": "The crystal's structure or ground state is in some doubt; see the notes after the results.", "structure": {"cell": {"a": 4.005, "c": 7.042}, "sites": [["Nd", "2d", "1/3", "2/3", 0.2885], ["O", "2d", "1/3", "2/3", 0.6255], ["Se", "1a", 0, 0, 0]], "relaxed_in": "r²SCAN", "starting_structure": "a measured one from the Crystallography Open Database"}, "values": {"formation_energy_with_its_atom_put_in_its_element_eV": 6.42, "the_same_with_no_atom_moved_eV": 6.58, "element_as": "O₂ molecules", "change_of_net_moment_without_4f_moments_muB": 0.0}, "ground_state": {"method": "r²SCAN", "program": "our DFT code", "energy_above_hull_meV_per_atom": 0, "magnetic_order_without_4f_moments": "none"}, "notes_on_the_results": {"notes": ["Relaxing moves the nearest atoms: 4 Nd by 0.08 Å outwards on average.", "The crystal's gap in r²SCAN is 2.51 eV, and the vacancy leaves 2.0 electrons in it, about 1.8 eV above the valence band.", "A learned potential (PET-OMat) gave DFT its first guess, and found no other low minimum by pushing the atoms around this vacancy.", "The remaining notes are on the crystal's structure and ground state.", "Learned potentials relaxed some other structures of this formula and put them higher, and DFT didn't calculate them, so one may still be lower."]}, "run_times": {"this_property": ["The learned potential PET-OMat, relaxations of a supercell with a vacancy (59 atoms, 1 defect position): 20 s on 16 vCPUs (AMD EPYC).", "Our DFT code, r²SCAN relaxation in a fixed cell, 2 runs (9 k-points): 25 s (59 atoms, 5 steps) and 40 s (60 atoms, 4 steps) on 16 vCPUs (AMD EPYC).", "Our DFT code, r²SCAN single point, 4 runs (59 atoms): from 16 s (9 k-points) to 40 s (3×3×3 k-mesh) on 16 vCPUs (AMD EPYC), summing to 2.0 min.", "Our DFT code, r²SCAN single point, 2 runs (5 atoms): 6 s (108 k-points) and 8 s (324 k-points) on 4 vCPUs (AMD EPYC).", "Together these used 55 vCPU-minutes.", "Its runs, timed or not, include those on the perfect crystal, but not any shared ones behind its element's energy."]}}